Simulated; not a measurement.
{"property": "capture of carriers at a defect's level", "host": "3C-SiC", "formula": "SiC", "space_group": "F-43m", "defect": "Ni on a site of Si", "symbol": "Ni_Si", "level": "(+2/+1)", "series": ["Capture at the levels of Ni_Si in 3C-SiC", "Capture at the (+2/+1) level of Ni_Si in 3C-SiC, alone and with a neighbouring defect", "Capture at the (+2/+1) level of defects on a site of Si in 3C-SiC", "Capture at the (+2/+1) level of Ni on a group-IV site, in several hosts"], "method": "Every value is calculated by DFT, and not measured, in our plane-wave PAW DFT code. Each is under its method's name: the screened hybrid HSE06; DD-r²SCAN, which is r²SCAN with a share of 1/ε∞ = 0.153 of unscreened exact exchange; the middle-range hybrid HISS; or plain r²SCAN, whose gap is too narrow. The cell has 216 sites, on r²SCAN's lattice, with a shifted 2×2×2 k-mesh and smooth cutoffs centred on 390 eV (HSE06 and HISS) and 480 eV (DD-r²SCAN and r²SCAN). Each charge's start came from a search of many sites, shapes and spins in r²SCAN and HSE06. HSE06 relaxed those starts. To find two states that a downhill path joins, one charge's structure is then given the other charge and relaxed. Each method relaxed both states at those spins, and followed each along the line through the minima, with closed shells kept unpolarised. Lower electronic states were searched for at both minima's structures, and not at the other points. The points take a looser SCF tolerance than the default, which moved a test's energy by under 0.2 meV. Where the carrier leaves its orbital on the defect, the difference of the two curves is extended as a straight line. Levels have Kumagai and Oba's correction (Phys. Rev. B 89, 195205), and count from that method's own band edges. The ions beyond the cell are added, as a second vibration that a point charge displaces, to the relaxation energies, Huang–Rhys factors, light, barriers and cross-sections. Cross-sections follow Alkauskas, Yan and Van de Walle (Phys. Rev. B 90, 075202), on each method's anharmonic curves. All take HSE06's electron–phonon coupling with the bands within 26 meV of the edge, uncorrected for the cell's charge, and a point charge's Sommerfeld factor at HSE06's harmonic mean mass. That analysis is by our own code. There is no spin–orbit coupling, dispersion term, vibrational entropy or narrowing of the gap by vibrations.", "lab_check": {"result": "This kind missed most of the marks that were set before it was compared with measurements. Only its levels passed. The figures are HSE06's, mostly for Si, Ge and GaN, and no gate oxide or silicon nitride was checked.", "levels": "Passed in HSE06 and DD-r²SCAN, and missed in the other two. 55 of 57 were found, and missed by 0.13 eV on average (10% of the gap), and by up to 0.67. DD-r²SCAN's missed by 0.13, HISS's by 0.18 and r²SCAN's by 0.28. Differences within a host missed by 0.14 eV, which is 90% of their mean size, though those over 0.2 eV had the right sign in 93% of pairs. The only three in oxides (Ga₂O₃ and ZnO) were all about 0.4 eV too shallow (34 to 71% of their depth). HSE06's gaps of GaN and AlN are 8% too narrow, and the other hybrids' 5 to 16% too wide. Oxides' gaps may be further off.", "relaxation_energies": "Missed. 20 were too large by 0.17 eV on average (53% of the measured mean), as an offset and not a factor, and the other hybrids' were larger still. In GaN about 0.07 eV of that comes from how the measured ones are defined. Changes within a host were good to 28%, and those over 0.1 eV had the right sign in 96% of pairs. Ten phonon energies were 37% too low, largely as they leave out the ions beyond the cell.", "light": "Missed. All 16 energies were too low, by 0.45 eV on average (17%; DD-r²SCAN's missed by 12% and HISS's by 11%) and by up to 1.3 in ZnO, though changes over 0.2 eV within a host all had the right sign. Ten widths in GaN were within 11% on average, but their order was unreliable.", "cross_sections": "Missed badly. 30 of 44 got a value. The 16 that release under three times their relaxation energy were off by a median factor of 10, and by up to 10⁵. The other 14 were off by a median factor of about 6,000, and by up to 10¹⁰ or more, nearly all too low, as were all 7 at attractive centres.", "barriers": "Missed. The cross-sections' own had a value for only 11, which missed by 0.02 eV on average, or as much as their size. Of the 16 classical barriers on the curves, 8 were under 0.1 eV, and the rest were 0.12 to 2.3 eV. So a high barrier or a small cross-section here doesn't show that the real capture is slow."}, "known_error": "A random sample, of 69 levels of 25 defects, was repeated in HSE06 in a cell about twice as large, at one k-point. In gaps over 2 eV the levels moved by 0.3% of the gap on average, the relaxation energies by 1.5% of their mean and the barriers by 5% of theirs. In narrower gaps those were 1.3%, 7% and 27%, the last mostly in a few cases. Cross-sections typically moved under twofold, but at worst by over 10⁵ (in Ge). By the later, fuller set of those repeats, about one in nine distances between the minima, and one in seven Huang–Rhys factors, moved by 10% or more. Searching 26 crossings in all coordinates changed their barriers by about 20% of their mean, and lowered 5 by over 0.1 eV. In a small cell, VASP's HSE06 repeated 172 sums of the two relaxation energies to 0.3% of their mean in the wider gaps, and to 0.5% in the narrower. In one more it ended in another electronic state, and was 55% higher. A barrier that rests on an extended curve is rough. Searching 47 defects again, with three times the random moves, found a state that was over 0.1 eV lower at 5 of their 154 stable charges (3%), all in oxides.", "definitions": "Q is the mass-weighted distance along the straight line from the higher charge's minimum (x = 0) to the lower's (x = 1). A charge's relaxation energy is its energy at the other's structure above its own minimum. Its phonon energy is from the cell's curvature along Q about that minimum, and its Huang–Rhys factor counts the phonons in its relaxation. A barrier on the curves is the least classical energy at which the two states meet, with the carrier at its band's edge. Tunnelling or a crossing off the line can make a real activation energy far lower, and a repulsive centre's field adds to it. Marcus's is (released − λ)²/4λ, for the mean relaxation energy λ, where the two are within twofold. A capture is inverted if it releases more than the final charge's relaxation energy. Light's energies are vertical ones, between the level and that band's edge. They're given where they lie in the gap and both charges keep the carrier on the defect, and don't show that it glows. A width is at half height, for a Gaussian. It takes one vibration along the line for all those in the cell, and so is narrower than they would give wherever soft and stiff ones both take part. A cross-section is for direct capture by many phonons alone, into one final structure, and is the coefficient over √(3kT/m), with the density-of-states mass. It leaves out capture through excited or hydrogen-like states, other vibrations, Auger capture and light, so a real one can be far larger. The carrier is taken to be in its band, though many oxides trap holes by themselves. A host's atom between the sites, with an empty site beside it, has sometimes just swung aside by about 1 Å, with its bonds whole. A small v is a vacancy.", "band_gap_eV": {"HSE06": 2.23, "DD-r²SCAN": 2.6, "HISS": 2.75, "r²SCAN": 1.72}, "level_above_valence_band_eV": {"HSE06": 0.08, "DD-r²SCAN": 0.2, "HISS": 0.1, "r²SCAN": 0.01}, "distance_between_the_minima_u½Å": {"HSE06": 0.73, "DD-r²SCAN": 0.7, "HISS": 0.81, "r²SCAN": 0.64}, "longest_move_of_an_atom_Å": {"HSE06": 0.07, "DD-r²SCAN": 0.07, "HISS": 0.09, "r²SCAN": 0.05}, "part_of_each_relaxation_energy_from_ions_beyond_the_cell_eV": 0.08, "states": [{"charge": 2, "net_spin_μB": 0, "structure_in_HSE06": "One Ni lies on a 4-fold site of Si, with 4 C at 1.90 Å.", "relaxation_energy_eV": {"HSE06": 0.24, "DD-r²SCAN": 0.24, "HISS": 0.29, "r²SCAN": 0.19}, "phonon_energy_meV": {"HSE06": 51, "DD-r²SCAN": 52, "HISS": 52, "r²SCAN": 48}, "Huang_Rhys_factor": {"HSE06": 3.9, "DD-r²SCAN": 3.8, "HISS": 4.7, "r²SCAN": 3.0}}, {"charge": 1, "net_spin_μB": 1, "structure_in_HSE06": "One Ni lies on a 4-fold site of Si, with 4 C at 1.92 to 1.93 Å.", "relaxation_energy_eV": {"HSE06": 0.26, "DD-r²SCAN": 0.26, "HISS": 0.31, "r²SCAN": 0.21}, "phonon_energy_meV": {"HSE06": 54, "DD-r²SCAN": 56, "HISS": 55, "r²SCAN": 53}, "Huang_Rhys_factor": {"HSE06": 4.0, "DD-r²SCAN": 3.9, "HISS": 4.9, "r²SCAN": 3.2}}], "electron_capture": {"reaction": "Ni_Si(+2) + e⁻ → Ni_Si(+1)", "centre": "attractive", "energy_released_eV": {"HSE06": 2.15, "DD-r²SCAN": 2.4, "HISS": 2.66, "r²SCAN": 1.71}, "barrier_rests_on_an_extended_curve_in": "HSE06, DD-r²SCAN, HISS and r²SCAN", "barrier_on_the_curves_eV": {"HSE06": "over 2.5", "DD-r²SCAN": "over 2.5", "HISS": "over 2.5", "r²SCAN": "over 2.5"}, "Marcus's_barrier_eV": {"HSE06": "over 2.5", "DD-r²SCAN": "over 2.5", "HISS": "over 2.5", "r²SCAN": "over 2.5"}, "emitted_light_eV": {"HSE06": 1.89, "DD-r²SCAN": 2.14, "HISS": 2.34, "r²SCAN": 1.5}, "its_width_at_0_K_eV": {"HSE06": 0.33, "DD-r²SCAN": 0.34, "HISS": 0.36, "r²SCAN": 0.28}, "doubts_on_the_cross_section": "In HSE06 the capture releases over three times its relaxation energy, where one vibration gives far too little, and other routes usually take over. An attractive centre often captures much faster through its hydrogen-like states.", "direct_multiphonon_cross_section_at_300_K_cm²": {"HSE06": "under 1e-24", "DD-r²SCAN": "under 1e-24", "HISS": "under 1e-24", "r²SCAN": "under 1e-24"}, "in_HSE06": {"coupling_eV_per_u½Å": 0.019, "coupling_taken_at": "Ni_Si(+1)", "Sommerfeld_factor_at_300_K": 18.0}}, "hole_capture": {"reaction": "Ni_Si(+1) + h⁺ → Ni_Si(+2)", "centre": "repulsive", "energy_released_eV": {"HSE06": 0.08, "DD-r²SCAN": 0.2, "HISS": 0.1, "r²SCAN": 0.01}, "barrier_on_the_curves_eV": {"HSE06": 0.03, "DD-r²SCAN": 0.0, "HISS": 0.03, "r²SCAN": 0.05}, "Marcus's_barrier_eV": {"HSE06": 0.03, "DD-r²SCAN": 0.0, "HISS": 0.04, "r²SCAN": 0.05}, "absorbed_light_that_frees_the_carrier_eV": {"HSE06": 0.34, "DD-r²SCAN": 0.46, "HISS": 0.41, "r²SCAN": 0.22}, "direct_multiphonon_cross_section_at_300_K_cm²": {"HSE06": 9.6e-18, "DD-r²SCAN": 2.7e-17, "HISS": 9.3e-18, "r²SCAN": 3.7e-18}, "its_range_among_the_hybrids_in_decades": 0.5, "in_HSE06": {"coupling_eV_per_u½Å": 0.035, "coupling_taken_at": "Ni_Si(+2)", "Sommerfeld_factor_at_300_K": 0.0067, "coefficient_at_300_K_cm³_per_s": 8.5e-11, "cross_section_cm²": {"150 K": 2.3e-18, "450 K": 1.7e-17}, "its_activation_energy_near_300_K_eV": 0.04}}, "agreement_between_methods": {"the_level_lies": {"in the gap's lower half": "HSE06, DD-r²SCAN, HISS and r²SCAN"}, "the_lower_barrier_on_the_curves_is": {"the hole's": "HSE06, DD-r²SCAN, HISS and r²SCAN"}, "the_electron's_capture_is": {"inverted": "HSE06, DD-r²SCAN, HISS and r²SCAN"}, "the_hole's_capture_is": {"not inverted": "HSE06, DD-r²SCAN, HISS and r²SCAN"}, "range_of_λ_among_the_hybrids_as_percent_of_its_mean": 19}, "atoms_in_HSE06": {"orbital_that_takes_the_carrier": "By Löwdin's projections at x = 0.5 and one k-point, which can make like atoms differ, it has 33% on C1 (mostly p), 25% on Ni1 (mostly d) and 6% on C4 (mostly p), and 5% on the half of the atoms that is furthest from the defect.", "bonds_and_near_distances_that_change_most_Å_from_+2_to_+1": ["C1–Si5 1.924 → 1.879", "Si6–C1 1.924 → 1.882", "Si4–C1 1.924 → 1.883", "C4–Si3 1.924 → 1.885", "C3–Si1 1.924 → 1.888", "Si2–C2 1.924 → 1.888"], "columns": "atom | place at x = 0, in Å from the defect's middle | move to x = 1, in Å | moments at x = 0 and 1, in μB | Bader charges likewise", "nearest_atoms": ["Ni1 | 0.00 0.00 0.00 | -0.03 -0.03 0.03 | 0.00 0.75 | 0.64 0.70", "C1 | -1.10 -1.10 1.10 | -0.04 -0.04 0.04 | 0.00 0.21 | -2.08 -2.36", "C2 | 1.10 -1.10 -1.10 | 0.02 0.02 -0.02 | 0.00 -0.03 | -2.08 -2.16", "C3 | 1.10 1.10 1.10 | 0.02 0.02 -0.02 | 0.00 -0.03 | -2.08 -2.16", "C4 | -1.10 1.10 -1.10 | 0.03 0.02 -0.02 | 0.00 -0.02 | -2.08 -2.17", "Si1 | 2.19 2.19 -0.04 | 0.00 0.00 0.01 | 0.00 0.01 | 2.84 2.86", "Si2 | 2.19 0.04 -2.19 | 0.00 -0.01 0.00 | 0.00 0.01 | 2.84 2.86", "Si3 | 0.04 2.19 -2.19 | -0.01 0.00 0.00 | 0.00 0.01 | 2.84 2.86", "Si4 | -2.19 0.04 2.19 | 0.00 -0.04 0.00 | 0.00 0.02 | 2.84 2.85", "Si5 | 0.04 -2.19 2.19 | -0.04 0.00 0.00 | 0.00 0.02 | 2.84 2.85", "Si6 | -2.19 -2.19 -0.04 | 0.00 0.00 0.04 | 0.00 0.02 | 2.84 2.85"]}, "curves_in_HSE06": {"columns": "x | Q in u½Å | the cell's energy in eV above its own minimum, of Ni_Si(+2) | of Ni_Si(+1). Brackets mark a point that the curve leaves out, as one charge's electrons are changing their state there or before it, and a dash one that wasn't obtained.", "points": ["-4.11 | -2.99 | 2.589 | –", "-2.99 | -2.17 | 1.393 | –", "-1.94 | -1.41 | 0.595 | –", "-0.93 | -0.67 | 0.138 | (0.462)", "0.00 | 0.00 | 0.000 | 0.184", "0.25 | 0.18 | 0.010 | 0.104", "0.50 | 0.36 | 0.040 | 0.046", "0.75 | 0.54 | 0.091 | 0.012", "1.00 | 0.73 | 0.162 | 0.000", "1.87 | 1.36 | 0.568 | 0.143", "2.77 | 2.01 | (1.255) | 0.605", "3.68 | 2.68 | (2.203) | 1.406", "4.62 | 3.36 | (3.401) | 2.607"]}, "repeats": {"HSE06_in_90_sites_at_one_k_point": {"level_above_valence_band_eV": 0.02, "distance_u½Å": 0.75, "relaxation_energies_eV": [0.28, 0.29], "barriers_eV": {"electron": "over 2.5", "hole": 0.06}, "sum_of_that_cell's_own_two_relaxation_energies_at_those_structures_eV": {"HSE06 in our DFT code": 0.351, "HSE06 in VASP 6.6.1, at 600 eV": 0.349, "the RPA on HSE06's orbitals, in our DFT code, for which one k-point is rough, above all in a narrow gap": 0.304}}, "HSE06_in_512_sites_at_one_k_point": {"level_above_valence_band_eV": 0.07, "distance_u½Å": 0.77, "relaxation_energies_eV": [0.24, 0.26], "barriers_eV": {"electron": "over 2.5", "hole": 0.03}, "cross_sections_at_300_K_cm²": {"electron": "under 1e-24", "hole": 5.9e-18}}}, "host_crystal": {"primitive_cell_Å": ["2.1783 -2.1783 0.0000", "-2.1783 0.0000 -2.1783", "2.1783 2.1783 0.0000"], "supercell_matrix": [[-3, 0, 3], [-3, 0, -3], [-3, -6, -3]], "nearest_image_Å": 13.1, "means_over_directions_in_r²SCAN": {"optical_permittivity": 6.55, "static_permittivity": 9.86, "mean_longitudinal_optical_phonon_meV": 121}, "masses_of_one_band_and_valley_in_HSE06": {"electron": {"density_of_states": 0.32, "harmonic_mean": 0.28}, "hole": {"density_of_states": 1.7, "harmonic_mean": 0.46}}}, "run_times": ["HSE06 relaxation and search for lower electronic states in our DFT code, 3 runs (216 atoms): 33 to 60 s each on one H200.", "HSE06 in our DFT code: both charges' relaxations, the points of both curves, and the searches for lower electronic states, 3 runs (90 to 512 atoms): 68 to 795 s each on one H200.", "HSE06 relaxation of the perfect supercell, and band edges in the primitive cell, in our DFT code, 3 runs (90 to 512 atoms): 11 to 16 s each on one H200.", "HSE06 electron–phonon couplings with the band edges in our DFT code, 2 runs (216 to 512 atoms): 149 to 411 s each on one H200.", "DD-r²SCAN in our DFT code: both charges' relaxations, the points of both curves, and the searches for lower electronic states (216 atoms): 546 s on one H200.", "DD-r²SCAN relaxation of the perfect supercell, and band edges in the primitive cell, in our DFT code (216 atoms): 14 s on one H200.", "HISS in our DFT code: both charges' relaxations, the points of both curves, and the searches for lower electronic states (216 atoms): 434 s on one H200.", "HISS relaxation of the perfect supercell, and band edges in the primitive cell, in our DFT code (216 atoms): 27 s on one H200.", "r²SCAN in our DFT code: both charges' relaxations, the points of both curves, and the searches for lower electronic states (216 atoms): 4,269 s on 32 vCPUs (Intel Xeon).", "r²SCAN relaxation of the perfect supercell, and band edges in the primitive cell, in our DFT code (216 atoms): 96 s on 32 vCPUs (Intel Xeon).", "two points in the RPA on HSE06's orbitals in our DFT code, in the small cell, 2 runs (90 atoms): 106 to 154 s each on one H200."]}